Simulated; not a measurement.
{"series": "recombinative desorption, as the reaction changes (crystal: Si; face: (110); cover of the other sites: H; site: two top atoms that face each other across a trough; site's atoms: Si and Ge)", "what_changes": "the reaction", "about": "These values are gathered from the members' own records, and the series may have further members that aren't given here. A pair of members is compared in the methods that have both. The methods disagree on it if two put it in opposite orders, each by more than any stated margin, and it's otherwise too close to tell if one is within that margin. Signs are counted likewise. A percentage is null where the mean size is within the margin. Agreement between methods doesn't show that they're right.", "quantities": [{"quantity": "the reaction energy, in eV", "methods_and_checks": [{"for": ["Br* + H* → HBr(g), at two top atoms that face each other across a trough (Si–Br and Ge–H)"], "about": "Plane-wave PAW DFT on slabs in VASP 6.6.1, with no zero-point terms. A learned potential proposed the structures, r²SCAN+rVV10 converged them, and any other method is a single point on those. This sort of step missed our check against measurements. Against 6 measured barriers to the desorption of H₂ from Si, Ge and diamond, and of HCl and HBr from Ge, with zero-point terms added and the lowest of our mechanisms for each, r²SCAN+rVV10 was off by 0.33 eV on average (15% of their mean size), and too high in 4. On the same structures the error was 0.34 eV (15%) in HSE06-D3(BJ), 0.43 eV (19%) in rev-vdW-DF2, 0.49 eV (21%) in RPBE. Of 8 differences over 0.3 eV between those cases, r²SCAN+rVV10 had the right sign in 8, and was off by 0.63 eV (39%) on average. Most of the references rest on desorption peaks with an assumed prefactor, and are uncertain by about 15%. The largest misses, on diamond, are each for one mechanism. These checks, and any counts of repeated searches, are from calculations in our DFT code, another code. On our DFT code's structures for 81 cases, VASP's barriers and energies differed from that code's by a mean 0.016 eV in r²SCAN+rVV10 (1.4% of their mean size), by 0.009 eV or less in HSE06-D3(BJ) and RPBE (under 1%), and by 0.031 eV in rev-vdW-DF2 (3%). In the 38 quickest of 64 cases that were repeated whole, r²SCAN+rVV10's values differed by a median 0.013 eV (1%). But three of those searches ended with another path or site, and had values up to fourfold, or 1.5 eV, apart. RPBE has no dispersion term, so can put a state that dispersion binds, as it does a large adsorbed molecule, far too high. The methods' agreement is therefore also counted without it."}, {"for": ["CH₃* + H* → CH₄(g), at two top atoms that face each other across a trough (Si–CH₃ and Ge–H)"], "about": "Plane-wave PAW DFT on slabs in VASP 6.6.1, with no zero-point terms. A learned potential proposed the structures, r²SCAN+rVV10 converged them, and any other method is a single point on those. This sort of step missed our check against measurements. Against 6 measured barriers to the desorption of H₂ from Si, Ge and diamond, and of HCl and HBr from Ge, with zero-point terms added and the lowest of our mechanisms for each, r²SCAN+rVV10 was off by 0.33 eV on average (15% of their mean size), and too high in 4. On the same structures the error was 0.34 eV (15%) in HSE06-D3(BJ), 0.43 eV (19%) in rev-vdW-DF2, 0.49 eV (21%) in RPBE. Of 8 differences over 0.3 eV between those cases, r²SCAN+rVV10 had the right sign in 8, and was off by 0.63 eV (39%) on average. Most of the references rest on desorption peaks with an assumed prefactor, and are uncertain by about 15%. The largest misses, on diamond, are each for one mechanism. These checks, and any counts of repeated searches, are from calculations in our DFT code, another code. On our DFT code's structures for 81 cases, VASP's barriers and energies differed from that code's by a mean 0.016 eV in r²SCAN+rVV10 (1.4% of their mean size), by 0.009 eV or less in HSE06-D3(BJ) and RPBE (under 1%), and by 0.031 eV in rev-vdW-DF2 (3%). In the 38 quickest of 64 cases that were repeated whole, r²SCAN+rVV10's values differed by a median 0.013 eV (1%). But three of those searches ended with another path or site, and had values up to fourfold, or 1.5 eV, apart. RPBE has no dispersion term, so can put a state that dispersion binds, as it does a large adsorbed molecule, far too high. The methods' agreement is therefore also counted without it. A value “on a cluster” is a hybrid's on the slab, corrected to the named method on a cluster that is cut from it, and so isn't independent of that hybrid's."}], "members": [{"member": "Br* + H* → HBr(g), at two top atoms that face each other across a trough (Si–Br and Ge–H)", "r²SCAN+rVV10": 2.9, "HSE06-D3(BJ)": 2.98, "rev-vdW-DF2": 2.85, "RPBE": 2.31}, {"member": "CH₃* + H* → CH₄(g), at two top atoms that face each other across a trough (Si–CH₃ and Ge–H)", "r²SCAN+rVV10": 1.7, "HSE06-D3(BJ)": 1.75, "rev-vdW-DF2": 1.66, "RPBE": 1.17}], "agreement": {"margin": 0.03, "all methods but RPBE": {"on_each_member's_sign": {"agree": 2, "disagree": 0}, "on_each_pair's_order": {"agree": 1, "disagree": 0}}, "all methods": {"on_each_member's_sign": {"agree": 2, "disagree": 0}, "on_each_pair's_order": {"agree": 1, "disagree": 0}}, "HSE06-D3(BJ) against r²SCAN+rVV10": {"on_each_member's_sign": {"agree": 2, "disagree": 0}, "on_each_pair's_order": {"agree": 1, "disagree": 0}, "mean_difference": 0.065, "mean_absolute_difference_as_percent_of_the_mean_size": 2.8, "mean_absolute_difference_in_changes_between_members_as_percent_of_their_mean_size": 2.5}, "rev-vdW-DF2 against r²SCAN+rVV10": {"on_each_member's_sign": {"agree": 2, "disagree": 0}, "on_each_pair's_order": {"agree": 1, "disagree": 0}, "mean_difference": -0.045, "mean_absolute_difference_as_percent_of_the_mean_size": 2.0, "mean_absolute_difference_in_changes_between_members_as_percent_of_their_mean_size": 0.8}, "RPBE against r²SCAN+rVV10": {"on_each_member's_sign": {"agree": 2, "disagree": 0}, "on_each_pair's_order": {"agree": 1, "disagree": 0}, "mean_difference": -0.56, "mean_absolute_difference_as_percent_of_the_mean_size": 24.3, "mean_absolute_difference_in_changes_between_members_as_percent_of_their_mean_size": 5.0}}}]}